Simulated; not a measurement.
{"formula": "Ti2V3Cr", "space_group": "R-3m", "property": "magnetocrystalline anisotropy and orbital moments", "method": {"name": "r²SCAN with spin–orbit coupling, in the projected form, by second variation, summed by tetrahedra, without the spins' canting", "program": "dft", "known_error": "On 20 ferromagnetic metals in our tests, given their measured structures and orders, it had the measured easy direction for 16 and the anisotropy constant within a factor of two for 10, but another order can reverse its sign. r²SCAN has no unique form for spins that can tilt. On 60 random magnets with small cells, in the DFT code but with smearing, older PAW data and coarser k-meshes, the spin–orbit part in its multicollinear form, which we trust less, differed from the projected form's by a median of 21%, and had the other sign for 6."}, "notes": ["In the calculated order, spins are opposed in all of the Cr–V pairs at 2.46 Å and in none of the V–V pairs at 2.53 Å. The real crystal's pattern can be another.", "The anisotropy is for 0 K, and includes the dipolar energy. We haven't tested the orbital moments against measurements.", "The remaining notes are on the crystal's structure and ground state.", "r²SCAN puts the magnetic metals Cr, Fe and Co too low in energy beside many of their compounds, so one that has been made can seem unstable, most of all where that element is among its competing phases.", "r²SCAN can give a metal moments that are too large, or that the real one lacks, and can choose the wrong order."], "caution": "Some of these results are doubtful; see the notes after them.", "values": {"anisotropy_constant_MJ_per_m3": -0.081, "anisotropy_energy_meV_per_magnetic_atom": -0.011, "easy_plane_at_right_angles_to": "c", "direction_is_clear_of_the_k_point_error": true, "field_that_turns_it_out_of_the_plane_T": 0.75, "spin_magnetisation_T": 0.27, "orbital_moments_μB": {"spins along c": {"Ti": -0.003, "V": -0.009, "Cr": -0.013}, "spins along a": {"Ti": -0.006, "V": -0.007, "Cr": -0.008}}}, "structure": {"cell": {"a": 5.068, "c": 11.903}, "sites": [["Ti", "6c", 0, 0, 0.3742], ["V", "9d", 0.5, 0, 0.5], ["Cr", "3a", 0, 0, 0]], "relaxed_in": "r²SCAN", "starting_structure": "a guess, made by putting other elements into a known structure and scaling its cell"}, "ground_state": {"method": "r²SCAN", "program": "dft", "energy_above_hull_meV_per_atom": 83, "magnetic_order": "ferrimagnetic", "kind_of_order_is_decided_in_this_method": false}, "notes_on_the_results": {"notes": ["Spin–orbit coupling is added to the collinear state by second variation. In r²SCAN the spin moments within atomic spheres are Ti 0.33, V 0.68, Cr −1.43 μB. The magnetic atoms are taken to be those of V and Cr.", "The spins lie in the plane at right angles to c. Along c they cost 0.0111 meV per magnetic atom more, so K = −0.081 MJ/m³, to within about 0.003 from the k-points and how they are summed.", "In meV per magnetic atom, the energy along a less that along c is made of −0.0012 from spin–orbit coupling in second variation with smearing, −0.0007 from removing the smearing and −0.0092 from the dipolar fields between the atoms (without a sample's shape). Half the change in each element's spin–orbit energy is Ti +0.0010, V +0.0015, Cr −0.0038. That splits what two elements cause together equally between them, and would add up to the first part if second order were exact. The shares leave out what removing the smearing adds, so they are at best a rough guide to which element causes the anisotropy.", "Orbital moments are means over a site's atoms, projected on orthogonalised (Löwdin) atomic orbitals, in second variation, and positive where parallel to the atom's spin.", "As a magnet it has no easy axis, and so no magnetic hardness.", "The elements' parts nearly cancel, so second variation may be far off a self-consistent result.", "The dipolar part is summed over the spin density of the run without spin–orbit coupling. It leaves out each atom's field on itself, taking an atom to be all the points that lie nearest to it. With touching spheres as the atoms, it would be −0.0097 meV per magnetic atom, in place of −0.0092.", "In its projected form, r²SCAN sees the spin density only along the direction that is being tested, so a tilt of the spins away from that direction has no exchange field. Symmetry lets the spins cant when they lie along some of these directions. The projected form leaves out the energy of that canting, which can exceed the whole anisotropy, and reverse its sign.", "The finest k-mesh has 4,096 points. The directions' energies are summed on it by tetrahedra, which have no smearing but converge more slowly with the k-mesh. The density, the spin and orbital moments and the elements' shares have a Gaussian smearing of 0.1 eV. The PAW data and the cutoff, of 528 eV, are the defaults of the DFT code.", "The remaining notes are on the crystal's structure and ground state.", "The magnetic order is undecided, since the lowest states are too close to rank with confidence."]}, "run_times": {"this_property": ["r²SCAN single point (6 atoms, 8×8×8 k-mesh, spin-polarised): 28 s on 4 vCPUs (Intel Xeon).", "NumPy and SciPy, dipolar sum over the spin density: 5 s on 4 vCPUs (Intel Xeon).", "r²SCAN single point with force-theorem magnetic anisotropy, continued from the converged state (6 atoms, 8×8×8 k-mesh, 16×16×16 k-mesh for the non-self-consistent bands, spin-polarised): 3.8 min on 4 vCPUs (Intel Xeon).", "Together these used 17 vCPU-minutes."]}}